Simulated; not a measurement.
{"formula": "MgGeSb2", "space_group": "I-42d", "property": "point defect", "of": {"defect": "Mg vacancy"}, "method": {"name": "HSE06 supercell at one k-point, with the atoms held where r²SCAN+rVV10 left them after a search in PBEsol, and corrected for its size", "program": "VASP 6.6.1, with our DFT code for the band gap and the permittivities, our DFT code for the step to the valence-band top, and pydefect 0.10.1 for the correction", "known_error": "This sort of defect wasn't checked systematically, but donors' levels deeper than 0.1 eV were 0.3 eV from measured ones on average, and anion vacancies' 0.5 eV. Any check of this hybrid's levels against measurement, here or in the notes, used r²SCAN's step from the supercell's highest filled level to the valence-band top. None was repeated with the hybrid's own step, which is used here. That step is calculated in our DFT code, and is taken to be the same in VASP."}, "notes": ["Charges from +2 to −2 were calculated, in a supercell of 48 atoms whose images lie 11.8 Å apart. There, at one mean-value k-point, away from Γ, VASP relaxed 22 defect structures with PBEsol, and then, with r²SCAN+rVV10, the best at each charge that the defect held. A relaxation stops, often at its first step in the second functional, once it is predicted to gain under 4 meV more in the first or 8 meV in the second, and that gain is counted. One that runs out of steps may have up to 50 meV left. The size correction (after Kumagai and Oba) uses a static permittivity of 14.1 to 14.9 by axis.", "At a charge of 0 or above, the vacancy's holes can bond the anions around it in many ways. So further starting structures brought those anions together, or moved one towards the empty site. The most promising new structures, if any, were also relaxed in r²SCAN+rVV10, and count where it finds them clearly lower. A still lower one isn't ruled out.", "The remaining notes are on the crystal's structure and ground state.", "Without spin–orbit coupling, a narrow gap in r²SCAN+rVV10 of a compound of Sb, Te, Hg or Tl can be too wide as well as too narrow.", "With spin–orbit coupling a gap in r²SCAN+rVV10 is usually too narrow, so it needn't be nearer the real one than the gap without."], "caution": "Some of these results are doubtful; see the notes after them.", "structure": {"cell": {"a": 6.41, "c": 12.089}, "sites": [["Mg", "4a", 0, 0, 0], ["Ge", "4b", 0, 0, 0.5], ["Sb", "8d", 0.2717, 0.25, 0.125]], "relaxed_in": "r²SCAN+rVV10", "starting_structure": "a calculated one from the Alexandria database"}, "values": {"host_band_gap_eV": 1.0, "stable_charges": [0, -1, -2], "transition_levels": [{"charges": "0/-1", "above_valence_band_eV": null, "below_conduction_band_eV": null}, {"charges": "-1/-2", "above_valence_band_eV": null, "below_conduction_band_eV": null}]}, "ground_state": {"method": "r²SCAN+rVV10", "program": "our DFT code", "energy_above_hull_meV_per_atom": 94, "magnetic_order": "none"}, "notes_on_the_results": {"notes": ["VASP then ran HSE06 on three of the defect's structures and on the perfect cell, with the atoms held. Those are the states that were stable in r²SCAN or might become so, and the hybrid hasn't tested any other charge. The valence-band top is the perfect cell's highest level, moved by HSE06's own step from its k-point to the true top, and the gap of 1.0 eV is HSE06's by our DFT code. These values leave out spin–orbit coupling, which narrows the ground state's gap by 0.16 eV. The step from the perfect cell's highest filled level to the valence-band top is 0.39 eV, by two HSE06 runs in our DFT code on r²SCAN+rVV10's structures: the perfect supercell at its one k-point, and the crystal's own cell on a k-mesh. Having only one k-point shifts that level, usually downwards through the exact exchange, and counting the step from it cancels that error.", "A carrier is widely spread in the hybrid. In so small a cell its exchange with itself and the size correction then make its level too deep, so that isn't settled. In our tests such acceptors came out 0.15 to 0.35 eV deeper than measured.", "As the Fermi level rises through the gap, the defect's charge goes from 0 to −1, then −2. (0/−1) isn't settled, and came out 0.17 eV above the valence-band top and 0.83 eV below the conduction-band bottom. (−1/−2) isn't settled, and came out 0.27 eV above the valence-band top and 0.72 eV below the conduction-band bottom. No positive state was found to be stable in the gap.", "Counting from the valence-band top, the study from r²SCAN+rVV10's energies, in the same gap, has (0/−2) at 0.22 eV.", "At a charge of −2, its 4 nearest Sb (at first 2.81 Å away) move about 0.4 Å inwards. At a charge of −1, with one unpaired electron and 33% of the atoms' spin on two Sb, its 4 nearest Sb (at first 2.81 Å away) move about 0.4 Å inwards. At a charge of 0, one Sb atom nearby moves 2.6 Å, into the empty site, and then has 3 Sb at 2.86 to 2.94 Å and 1 Mg at 3.20 Å.", "At a charge of −1 a carrier has a wide orbital, which in so small a cell gains up to 0.09 eV too much by exchange with itself, so it may be bound that much less.", "At a charge of 0 it has in effect become Sb on Mg's site beside a vacancy of Sb. No barrier to that change was calculated, so a plain vacancy may persist, with other levels. Only the nearest neighbours are listed, so longer bonds may be left out."]}, "run_times": {"this_property": ["Our DFT code, r²SCAN single point, 2 runs (8 atoms): 8 s (36 k-points) and 11 s (147 k-points) on 4 vCPUs (AMD EPYC).", "Our DFT code, r²SCAN single point with band energies, 2 runs (8 atoms, 5×5×5 k-mesh): 9 s (bands at 7 k-points) and 21 s (bands at 61 k-points) on 4 vCPUs (AMD EPYC).", "Our DFT code, HSE06 single point with band energies (8 atoms, 75 k-points, bands at 3 k-points): 64 s on 16 vCPUs (AMD EPYC).", "Our DFT code, r²SCAN single point with band energies (8 atoms, 75 k-points, bands at 4 k-points): 7 s on 4 vCPUs (AMD EPYC).", "Our DFT code, r²SCAN DFPT Γ-point phonons, permittivity and Born charges with their ground state (8 atoms, 147 k-points, further k-points of its own for the field's response): 59 s on 16 vCPUs (AMD EPYC).", "pydefect, finite-size charge corrections, 19 runs: 2 to 3 s each on 4 vCPUs (AMD EPYC), summing to 51 s.", "Our DFT code, HSE06 single point of the perfect supercell for the step to the valence-band top (48 atoms, 1 k-point): 10 s on 16 vCPUs (Intel Xeon).", "Our DFT code, HSE06 single point with band edges for the step to the valence-band top (8 atoms, 100 k-points): 11 s on 16 vCPUs (Intel Xeon).", "Its runs, timed or not, include those on the perfect crystal, and the semilocal search for the defect's structures."]}}